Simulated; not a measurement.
{"material": "amorphous Mg₀.₆Hf₀.₄O₁.₄ on Si₃Ge", "family": "amorphous insulators on silicon, germanium and other cubic channels", "design": {"channel": "Si3Ge", "host": "Mg", "guest": "Hf", "share": 0.4, "nitrogen": 0}, "what": "one periodic stack of amorphous Mg₀.₆Hf₀.₄O₁.₄ and Si₃Ge(001), with two interfaces", "formula": "Hf22Mg33Ge24O93Si64", "method": "A stack is periodic, with two abrupt interfaces on Si₃Ge(001), and has no native oxide, interlayer, hydrogen or fixed charge. The insulator has just enough extra anions to take the electrons of the faces' cut bonds. The channel is an unstrained, ordered cell of eight atoms, and not a random alloy. The insulator was melted and quenched between the faces by the learned potential PET-MAD, with every mass set to 25 u, under restraints that keep the channel whole, its back bonds free of anions, the anions apart and the film unpolarised. Then r²SCAN relaxed it for up to about eight steps at one k-point, with the channel's inner planes held, and lined up the two sides by the potentials at their atoms. The insulator's edges are medians over 6 cells of the glass alone, which PET-MAD quenched and r²SCAN relaxed. They are from PBE0 with 1/ε∞ of exact exchange, in one snapshot of PET-MAD's zero-point and 300 K vibrations. The channel's edges are HSE06's at r²SCAN's lattice, with the valence edge raised as spin–orbit coupling raises r²SCAN's. The code is our DFT code, but for the channel's lattice and spin–orbit shift and the glass's ε∞, which are VASP's.", "check_against_measurements": {"summary": "This method failed its check, against internal photoemission from one group on 12 channels and photoemission from seven groups on silicon. Between channels, a change in the insulator's conduction edge over the channel's valence edge was 0.68 eV off (root mean square), where 0.5 was allowed and predicting no change gives 0.70. A change of insulator was 0.69 eV off for electrons, against 0.64, and 0.87 for holes, against 0.92. Without silica, both were about twice as far off as predicting no change. Against internal photoemission, the conduction edges of insulators other than silica lay 0.5 eV too low on silicon, on average, and 0.5 eV too high on germanium. Barriers for holes were 0.7 eV too high on average, and Al₂O₃'s and HfO₂'s on silicon 0.9 to 2.3 eV too high. Nine of the alloy channels weren't compared, SiGe among them. The channel's gap, which the barrier for electrons subtracts, is unchecked, as are the density, the permittivity and the bonds.", "properties": {}}, "caveats": ["The potential feels no long-range field, and it sets where the ions near the interface end up, and so the interface's dipole. Melting eight pairs again in r²SCAN moved their mean barriers by up to 0.7 eV, and the standard errors leave that out.", "A stack has a gap if r²SCAN gives it over 0.3 eV at its one k-point. The others are averaged in, and the mean is unsound if they are the majority.", "By our own rule, a cell is partly crystallised if its cations' strongest Bragg peak is over half a perfect crystal's. Glassy ones have 0.15 to 0.4 of it, and some lie between.", "The hybrid's gaps of these glasses can miss those of real films by about 2 eV either way. Silica's is 9.9 eV against a measured 8.9 (Afanas'ev and Stesmans, 2000)."], "against_photoemission": "This very pair wasn't compared. In the check's MgO on Si, the insulator's conduction edge over the channel's valence edge is 0.80 eV below one group's measured value, and the barrier for holes is 0.31 eV above what follows from that group's gap of the insulator. This design may miss by another amount.", "this_stack": {"electron_barrier_ev": 1.879, "hole_barrier_ev": 3.421, "r2scan_gap_at_one_k_point_ev": 1.165}, "mean_of_all_stacks": {"electron_barrier_ev": 2.168, "hole_barrier_ev": 3.132, "percent_with_a_gap": 100.0}, "partly_crystallised": false, "strongest_bragg_peak_of_the_cations": 0.197, "mean_atom_of_the_channel_faces": {"bonds_to_insulator_anions": 2.0, "bonds_to_insulator_cations": 0.062, "bonds_along_the_face": 0.0, "share_with_under_four_bonds": 0.0}, "largest_force_left_ev_angstrom": 0.254, "quench_ps": 13.8, "structure_from_learned_potential": {"lattice_angstrom": [[10.99, 0.0, 0.0], [0.0, 10.99, 0.0], [0.0, 0.0, 31.469]], "sites_fractional": [["Si", 0.027, 0.0219, 0.4423], ["Si", 0.2261, 0.2413, 0.4342], ["Si", 0.9737, 0.4765, 0.4411], ["Si", 0.2827, 0.7562, 0.4385], ["Si", 0.4678, 0.9763, 0.441], ["Si", 0.7816, 0.2631, 0.435], ["Si", 0.5302, 0.5218, 0.4386], ["Si", 0.7315, 0.7317, 0.4423], ["Ge", 0.1137, 0.3776, 0.3922], ["Si", 0.3726, 0.1247, 0.3958], ["Ge", 0.1296, 0.8706, 0.3989], ["Si", 0.3899, 0.626, 0.3928], ["Ge", 0.6305, 0.3723, 0.3954], ["Si", 0.8914, 0.125, 0.3934], ["Ge", 0.621, 0.8733, 0.3977], ["Si", 0.875, 0.627, 0.398], ["Si", 0.9997, 0.2497, 0.3471], ["Ge", 0.2492, 0.9988, 0.3503], ["Si", 0.0005, 0.75, 0.3527], ["Ge", 0.253, 0.5029, 0.3504], ["Si", 0.4995, 0.2489, 0.3515], ["Ge", 0.752, 0.0011, 0.352], ["Si", 0.5041, 0.7528, 0.3487], ["Ge", 0.7531, 0.5031, 0.3502], ["Si", 0.1236, 0.1264, 0.3056], ["Si", 0.3764, 0.3736, 0.3056], ["Si", 0.1236, 0.6264, 0.3056], ["Si", 0.3764, 0.8736, 0.3056], ["Si", 0.6236, 0.1264, 0.3056], ["Si", 0.8764, 0.3736, 0.3056], ["Si", 0.6236, 0.6264, 0.3056], ["Si", 0.8764, 0.8736, 0.3056], ["Si", 0.9986, 0.0014, 0.2629], ["Si", 0.2514, 0.2486, 0.2629], ["Si", 0.9986, 0.5014, 0.2629], ["Si", 0.2514, 0.7486, 0.2629], ["Si", 0.4986, 0.0014, 0.2629], ["Si", 0.7514, 0.2486, 0.2629], ["Si", 0.4986, 0.5014, 0.2629], ["Si", 0.7514, 0.7486, 0.2629], ["Ge", 0.1236, 0.3736, 0.2192], ["Si", 0.3764, 0.1264, 0.2192], ["Ge", 0.1236, 0.8736, 0.2192], ["Si", 0.3764, 0.6264, 0.2192], ["Ge", 0.6236, 0.3736, 0.2192], ["Si", 0.8764, 0.1264, 0.2192], ["Ge", 0.6236, 0.8736, 0.2192], ["Si", 0.8764, 0.6264, 0.2192], ["Si", 0.9986, 0.2486, 0.1746], ["Ge", 0.2514, 0.0014, 0.1746], ["Si", 0.9986, 0.7486, 0.1746], ["Ge", 0.2514, 0.5014, 0.1746], ["Si", 0.4986, 0.2486, 0.1746], ["Ge", 0.7514, 0.0014, 0.1746], ["Si", 0.4986, 0.7486, 0.1746], ["Ge", 0.7514, 0.5014, 0.1746], ["Si", 0.1236, 0.1264, 0.131], ["Si", 0.3764, 0.3736, 0.131], ["Si", 0.1236, 0.6264, 0.131], ["Si", 0.3764, 0.8736, 0.131], ["Si", 0.6236, 0.1264, 0.131], ["Si", 0.8764, 0.3736, 0.131], ["Si", 0.6236, 0.6264, 0.131], ["Si", 0.8764, 0.8736, 0.131], ["Si", 0.9991, 0.0005, 0.0848], ["Si", 0.2513, 0.248, 0.0878], ["Si", 0.9957, 0.504, 0.0895], ["Si", 0.2445, 0.7538, 0.0874], ["Si", 0.5025, 0.9982, 0.0883], ["Si", 0.7554, 0.2447, 0.0894], ["Si", 0.496, 0.502, 0.0885], ["Si", 0.7494, 0.7517, 0.0865], ["Ge", 0.1094, 0.366, 0.0478], ["Si", 0.3901, 0.1328, 0.0459], ["Ge", 0.1249, 0.8776, 0.0377], ["Si", 0.3634, 0.6215, 0.0462], ["Ge", 0.6272, 0.3721, 0.0496], ["Si", 0.872, 0.1251, 0.0414], ["Ge", 0.616, 0.867, 0.0407], ["Si", 0.8824, 0.6343, 0.0443], ["Si", 0.9694, 0.2746, 0.9993], ["Ge", 0.2863, 0.9995, 0.9979], ["Si", 0.0208, 0.7247, 0.9953], ["Ge", 0.2211, 0.5013, 0.0026], ["Si", 0.5286, 0.2434, 0.0017], ["Ge", 0.7239, 0.0183, 0.9964], ["Si", 0.4625, 0.7557, 0.001], ["Ge", 0.7614, 0.4894, 0.0059], ["O", 0.6303, 0.7512, 0.8093], ["O", 0.7477, 0.9893, 0.666], ["O", 0.0862, 0.9711, 0.6403], ["O", 0.3762, 0.865, 0.9802], ["O", 0.1341, 0.1307, 0.4569], ["O", 0.2796, 0.0929, 0.9512], ["O", 0.0545, 0.9829, 0.8967], ["O", 0.2237, 0.178, 0.781], ["O", 0.8779, 0.7517, 0.6658], ["O", 0.4816, 0.7299, 0.5544], ["O", 0.7662, 0.2474, 0.8261], ["Mg", 0.4341, 0.4112, 0.7622], ["Mg", 0.5294, 0.1723, 0.667], ["O", 0.6028, 0.3918, 0.7925], ["O", 0.303, 0.9453, 0.5741], ["Mg", 0.8866, 0.6514, 0.7182], ["O", 0.9799, 0.3821, 0.7942], ["Hf", 0.8018, 0.3762, 0.7822], ["O", 0.2529, 0.0639, 0.7073], ["Mg", 0.1756, 0.1889, 0.5175], ["O", 0.4231, 0.2719, 0.713], ["O", 0.0812, 0.8192, 0.7285], ["O", 0.0796, 0.0744, 0.5556], ["Mg", 0.1221, 0.1242, 0.922], ["Mg", 0.6337, 0.5717, 0.7923], ["Mg", 0.1149, 0.3095, 0.7648], ["O", 0.872, 0.3716, 0.4538], ["Hf", 0.2484, 0.8823, 0.7194], ["Mg", 0.9161, 0.9268, 0.661], ["Mg", 0.294, 0.3562, 0.6785], ["O", 0.452, 0.5868, 0.7909], ["O", 0.4698, 0.4596, 0.4801], ["Hf", 0.1176, 0.139, 0.6711], ["Hf", 0.0232, 0.4345, 0.6576], ["O", 0.4827, 0.6702, 0.9591], ["O", 0.3711, 0.8683, 0.4589], ["O", 0.3729, 0.9361, 0.7663], ["O", 0.9474, 0.4912, 0.9004], ["O", 0.7962, 0.5443, 0.8275], ["O", 0.5714, 0.8006, 0.6365], ["Mg", 0.7532, 0.1087, 0.7168], ["Hf", 0.704, 0.4305, 0.6856], ["O", 0.4304, 0.2395, 0.8837], ["O", 0.976, 0.0514, 0.7078], ["O", 0.1834, 0.2601, 0.8876], ["O", 0.2135, 0.784, 0.9085], ["O", 0.8401, 0.4959, 0.6531], ["Mg", 0.0636, 0.7396, 0.792], ["O", 0.0861, 0.9199, 0.8045], ["Mg", 0.1894, 0.584, 0.7338], ["O", 0.5585, 0.0653, 0.7181], ["Mg", 0.3585, 0.1076, 0.5931], ["O", 0.0079, 0.5512, 0.597], ["O", 0.2867, 0.4737, 0.551], ["Mg", 0.6568, 0.9569, 0.6117], ["Mg", 0.3286, 0.2751, 0.935], ["Hf", 0.9603, 0.9447, 0.7592], ["Mg", 0.0707, 0.6595, 0.9081], ["O", 0.807, 0.0294, 0.7712], ["Mg", 0.3242, 0.7802, 0.5309], ["Hf", 0.5478, 0.6297, 0.603], ["O", 0.9664, 0.9674, 0.4835], ["O", 0.3345, 0.8264, 0.6695], ["Hf", 0.1767, 0.9051, 0.8602], ["O", 0.6944, 0.5252, 0.9564], ["Mg", 0.765, 0.0697, 0.8291], ["Mg", 0.0976, 0.3953, 0.9161], ["O", 0.5397, 0.7631, 0.7265], ["O", 0.7745, 0.2906, 0.7259], ["Mg", 0.222, 0.5916, 0.5961], ["Mg", 0.9678, 0.4552, 0.5424], ["Hf", 0.5891, 0.2721, 0.846], ["O", 0.7479, 0.7021, 0.8916], ["O", 0.5752, 0.5548, 0.6686], ["O", 0.4732, 0.3341, 0.9664], ["O", 0.1165, 0.6163, 0.98], ["O", 0.8171, 0.0928, 0.5549], ["Hf", 0.2971, 0.5625, 0.8352], ["Hf", 0.88, 0.6785, 0.609], ["Mg", 0.216, 0.5037, 0.4933], ["Mg", 0.4516, 0.0566, 0.888], ["O", 0.9904, 0.2455, 0.6357], ["O", 0.1921, 0.4481, 0.6349], ["Hf", 0.8063, 0.7493, 0.833], ["Mg", 0.2154, 0.3324, 0.5877], ["O", 0.2575, 0.3214, 0.4766], ["Mg", 0.6422, 0.7633, 0.5299], ["Hf", 0.12, 0.9116, 0.5818], ["O", 0.3066, 0.3934, 0.8098], ["Hf", 0.3911, 0.7482, 0.9072], ["O", 0.147, 0.5883, 0.7935], ["O", 0.0354, 0.5505, 0.7051], ["O", 0.0344, 0.2414, 0.9553], ["O", 0.4159, 0.5769, 0.8865], ["Mg", 0.8572, 0.9161, 0.5282], ["Mg", 0.6733, 0.3402, 0.587], ["Hf", 0.4353, 0.3711, 0.534], ["O", 0.8388, 0.3503, 0.5656], ["Mg", 0.6025, 0.8979, 0.6918], ["O", 0.6688, 0.9292, 0.5498], ["Mg", 0.6662, 0.9315, 0.8963], ["O", 0.7315, 0.1844, 0.4741], ["Mg", 0.5195, 0.4885, 0.933], ["O", 0.9921, 0.7151, 0.8506], ["O", 0.2574, 0.6784, 0.4815], ["Hf", 0.773, 0.5255, 0.8965], ["O", 0.9366, 0.8356, 0.5807], ["O", 0.7549, 0.5306, 0.7412], ["O", 0.7712, 0.7872, 0.4878], ["O", 0.8127, 0.9179, 0.8585], ["O", 0.2422, 0.4217, 0.955], ["O", 0.3092, 0.7192, 0.742], ["O", 0.8891, 0.7712, 0.7709], ["O", 0.0351, 0.5122, 0.4867], ["O", 0.8693, 0.3779, 0.9879], ["Mg", 0.909, 0.8972, 0.9147], ["Hf", 0.6523, 0.1, 0.5214], ["Mg", 0.0133, 0.5198, 0.8359], ["O", 0.629, 0.4123, 0.8856], ["O", 0.3246, 0.23, 0.5516], ["O", 0.6207, 0.0916, 0.8662], ["O", 0.2577, 0.2077, 0.6351], ["O", 0.6261, 0.6277, 0.4568], ["O", 0.7237, 0.6602, 0.5782], ["O", 0.3282, 0.7622, 0.8372], ["O", 0.4598, 0.1912, 0.8034], ["O", 0.9689, 0.7644, 0.9496], ["Hf", 0.3988, 0.1188, 0.7492], ["O", 0.4974, 0.8876, 0.8978], ["Hf", 0.9457, 0.2052, 0.5746], ["O", 0.572, 0.239, 0.5483], ["O", 0.1624, 0.5286, 0.8758], ["Hf", 0.4241, 0.6592, 0.6896], ["O", 0.3769, 0.6311, 0.6275], ["O", 0.2919, 0.0391, 0.8592], ["Mg", 0.4158, 0.8727, 0.6164], ["O", 0.541, 0.46, 0.5761], ["O", 0.6444, 0.2968, 0.6472], ["O", 0.5193, 0.0342, 0.4842], ["O", 0.3394, 0.5039, 0.7122], ["Hf", 0.2915, 0.2239, 0.8378], ["O", 0.7693, 0.9638, 0.9463], ["O", 0.0751, 0.3126, 0.5483], ["O", 0.1204, 0.3088, 0.7026], ["O", 0.612, 0.1341, 0.9813], ["O", 0.1828, 0.7447, 0.5683], ["Hf", 0.4576, 0.7724, 0.785], ["O", 0.4992, 0.0444, 0.6235]]}, "structure_after_r2scan": {"lattice_angstrom": [[10.99, 0.0, 0.0], [0.0, 10.99, 0.0], [0.0, 0.0, 31.469]], "sites_fractional": [["Si", 0.0224, 0.019, 0.4402], ["Si", 0.2201, 0.2366, 0.4336], ["Si", 0.9721, 0.4756, 0.4387], ["Si", 0.2815, 0.7578, 0.4348], ["Si", 0.4689, 0.9759, 0.4397], ["Si", 0.7834, 0.2587, 0.4355], ["Si", 0.5201, 0.5191, 0.4355], ["Si", 0.728, 0.7216, 0.44], ["Ge", 0.113, 0.3751, 0.3912], ["Si", 0.3712, 0.124, 0.3961], ["Ge", 0.1262, 0.8697, 0.3976], ["Si", 0.387, 0.6262, 0.39], ["Ge", 0.6257, 0.3649, 0.3969], ["Si", 0.889, 0.1236, 0.3924], ["Ge", 0.6215, 0.8719, 0.3977], ["Si", 0.8738, 0.6244, 0.3964], ["Si", 0.9978, 0.2482, 0.3463], ["Ge", 0.2486, 0.9985, 0.3499], ["Si", 0.9986, 0.7485, 0.3514], ["Ge", 0.2511, 0.5014, 0.3492], ["Si", 0.4974, 0.2465, 0.3509], ["Ge", 0.7507, 0.9998, 0.3512], ["Si", 0.5048, 0.7533, 0.3478], ["Ge", 0.7496, 0.4981, 0.3504], ["Si", 0.1236, 0.1264, 0.3056], ["Si", 0.3764, 0.3736, 0.3056], ["Si", 0.1236, 0.6264, 0.3056], ["Si", 0.3764, 0.8736, 0.3056], ["Si", 0.6236, 0.1264, 0.3056], ["Si", 0.8764, 0.3736, 0.3056], ["Si", 0.6236, 0.6264, 0.3056], ["Si", 0.8764, 0.8736, 0.3056], ["Si", 0.9986, 0.0014, 0.2629], ["Si", 0.2514, 0.2486, 0.2629], ["Si", 0.9986, 0.5014, 0.2629], ["Si", 0.2514, 0.7486, 0.2629], ["Si", 0.4986, 0.0014, 0.2629], ["Si", 0.7514, 0.2486, 0.2629], ["Si", 0.4986, 0.5014, 0.2629], ["Si", 0.7514, 0.7486, 0.2629], ["Ge", 0.1236, 0.3736, 0.2192], ["Si", 0.3764, 0.1264, 0.2192], ["Ge", 0.1236, 0.8736, 0.2192], ["Si", 0.3764, 0.6264, 0.2192], ["Ge", 0.6236, 0.3736, 0.2192], ["Si", 0.8764, 0.1264, 0.2192], ["Ge", 0.6236, 0.8736, 0.2192], ["Si", 0.8764, 0.6264, 0.2192], ["Si", 0.9986, 0.2486, 0.1746], ["Ge", 0.2514, 0.0014, 0.1746], ["Si", 0.9986, 0.7486, 0.1746], ["Ge", 0.2514, 0.5014, 0.1746], ["Si", 0.4986, 0.2486, 0.1746], ["Ge", 0.7514, 0.0014, 0.1746], ["Si", 0.4986, 0.7486, 0.1746], ["Ge", 0.7514, 0.5014, 0.1746], ["Si", 0.1236, 0.1264, 0.131], ["Si", 0.3764, 0.3736, 0.131], ["Si", 0.1236, 0.6264, 0.131], ["Si", 0.3764, 0.8736, 0.131], ["Si", 0.6236, 0.1264, 0.131], ["Si", 0.8764, 0.3736, 0.131], ["Si", 0.6236, 0.6264, 0.131], ["Si", 0.8764, 0.8736, 0.131], ["Si", 0.0005, 0.9996, 0.085], ["Si", 0.2531, 0.2468, 0.0878], ["Si", 0.9965, 0.5033, 0.0895], ["Si", 0.2461, 0.753, 0.0873], ["Si", 0.5029, 0.9987, 0.0877], ["Si", 0.7547, 0.2461, 0.0892], ["Si", 0.4976, 0.501, 0.0883], ["Si", 0.7503, 0.7514, 0.0865], ["Ge", 0.1136, 0.3669, 0.048], ["Si", 0.3914, 0.1337, 0.0445], ["Ge", 0.1271, 0.8777, 0.0371], ["Si", 0.3673, 0.6225, 0.0457], ["Ge", 0.6287, 0.3739, 0.0478], ["Si", 0.8748, 0.1264, 0.042], ["Ge", 0.6207, 0.8699, 0.0402], ["Si", 0.882, 0.6328, 0.0439], ["Si", 0.9736, 0.2745, 0.0004], ["Ge", 0.2875, 0.9995, 0.9968], ["Si", 0.0224, 0.7238, 0.9961], ["Ge", 0.2244, 0.5022, 0.0026], ["Si", 0.5325, 0.2421, 0.0002], ["Ge", 0.7311, 0.0198, 0.9963], ["Si", 0.468, 0.7586, 0.0016], ["Ge", 0.7661, 0.4886, 0.0036], ["O", 0.62, 0.7592, 0.8076], ["O", 0.7558, 0.992, 0.6683], ["O", 0.0567, 0.004, 0.6373], ["O", 0.3804, 0.865, 0.9786], ["O", 0.1278, 0.127, 0.456], ["O", 0.2755, 0.0915, 0.9498], ["O", 0.043, 0.9901, 0.8924], ["O", 0.2218, 0.1919, 0.7777], ["O", 0.8509, 0.7451, 0.6657], ["O", 0.4749, 0.7372, 0.5505], ["O", 0.7514, 0.2502, 0.821], ["Mg", 0.4244, 0.4164, 0.7614], ["Mg", 0.521, 0.1837, 0.6665], ["O", 0.5912, 0.3995, 0.7898], ["O", 0.2845, 0.9729, 0.5823], ["Mg", 0.8764, 0.6576, 0.7196], ["O", 0.968, 0.3707, 0.7897], ["Hf", 0.7885, 0.3827, 0.7789], ["O", 0.2536, 0.068, 0.7024], ["Mg", 0.1606, 0.1967, 0.5181], ["O", 0.4176, 0.2786, 0.7118], ["O", 0.0409, 0.8713, 0.7092], ["O", 0.0485, 0.0787, 0.5513], ["Mg", 0.1175, 0.1246, 0.9197], ["Mg", 0.6211, 0.579, 0.7887], ["Mg", 0.07, 0.2618, 0.7566], ["O", 0.8703, 0.3718, 0.4515], ["Hf", 0.2276, 0.8903, 0.7193], ["Mg", 0.9147, 0.9095, 0.6596], ["Mg", 0.2895, 0.3675, 0.6774], ["O", 0.439, 0.5963, 0.7887], ["O", 0.4498, 0.4672, 0.477], ["Hf", 0.1147, 0.154, 0.6707], ["Hf", 0.0198, 0.4472, 0.6577], ["O", 0.4938, 0.6764, 0.9592], ["O", 0.3696, 0.8685, 0.4558], ["O", 0.3631, 0.9413, 0.7635], ["O", 0.94, 0.4601, 0.8916], ["O", 0.7835, 0.5522, 0.8235], ["O", 0.5602, 0.8095, 0.6348], ["Mg", 0.7354, 0.1141, 0.7171], ["Hf", 0.6926, 0.44, 0.6821], ["O", 0.4214, 0.2396, 0.8821], ["O", 0.0081, 0.1134, 0.7261], ["O", 0.1712, 0.2643, 0.8846], ["O", 0.219, 0.798, 0.9103], ["O", 0.8331, 0.4987, 0.6501], ["Mg", 0.057, 0.732, 0.7985], ["O", 0.1047, 0.9102, 0.7941], ["Mg", 0.18, 0.5692, 0.7372], ["O", 0.5521, 0.0686, 0.7151], ["Mg", 0.3569, 0.1286, 0.5941], ["O", 0.0041, 0.5625, 0.5953], ["O", 0.2746, 0.4885, 0.5484], ["Mg", 0.6739, 0.9927, 0.6093], ["Mg", 0.3286, 0.2732, 0.9348], ["Hf", 0.9628, 0.9578, 0.7574], ["Mg", 0.0833, 0.6725, 0.9096], ["O", 0.7985, 0.0247, 0.7677], ["Mg", 0.3155, 0.7649, 0.5274], ["Hf", 0.5344, 0.6393, 0.6017], ["O", 0.9584, 0.9601, 0.4803], ["O", 0.3185, 0.8362, 0.6701], ["Hf", 0.1632, 0.9015, 0.8589], ["O", 0.7024, 0.5205, 0.953], ["Mg", 0.751, 0.0732, 0.8248], ["Mg", 0.0938, 0.3945, 0.9184], ["O", 0.523, 0.767, 0.725], ["O", 0.7598, 0.2978, 0.723], ["Mg", 0.205, 0.6061, 0.5942], ["Mg", 0.965, 0.4629, 0.5412], ["Hf", 0.5767, 0.2796, 0.8432], ["O", 0.7723, 0.7008, 0.89], ["O", 0.562, 0.5642, 0.666], ["O", 0.4777, 0.3315, 0.9642], ["O", 0.1181, 0.6155, 0.9794], ["O", 0.7641, 0.1312, 0.576], ["Hf", 0.2985, 0.5676, 0.8385], ["Hf", 0.8637, 0.6743, 0.6094], ["Mg", 0.2122, 0.5043, 0.4892], ["Mg", 0.4429, 0.0579, 0.8811], ["O", 0.9843, 0.2622, 0.6355], ["O", 0.1861, 0.4633, 0.634], ["Hf", 0.7913, 0.7568, 0.8302], ["Mg", 0.2058, 0.3474, 0.5871], ["O", 0.2472, 0.3195, 0.4756], ["Mg", 0.637, 0.7705, 0.5293], ["Hf", 0.1091, 0.929, 0.5815], ["O", 0.3245, 0.3994, 0.8162], ["Hf", 0.3952, 0.76, 0.9097], ["O", 0.1397, 0.5801, 0.797], ["O", 0.0282, 0.5674, 0.7047], ["O", 0.0396, 0.2392, 0.9568], ["O", 0.4169, 0.588, 0.8884], ["Mg", 0.8607, 0.8855, 0.5234], ["Mg", 0.6644, 0.3343, 0.5836], ["Hf", 0.4246, 0.3816, 0.5326], ["O", 0.8314, 0.3635, 0.5627], ["Mg", 0.6043, 0.8963, 0.6897], ["O", 0.6902, 0.934, 0.5453], ["Mg", 0.665, 0.9591, 0.8985], ["O", 0.7513, 0.179, 0.4775], ["Mg", 0.5236, 0.4921, 0.9325], ["O", 0.0108, 0.7601, 0.8574], ["O", 0.25, 0.6785, 0.4769], ["Hf", 0.7741, 0.5208, 0.8915], ["O", 0.9288, 0.8346, 0.5834], ["O", 0.7426, 0.5379, 0.7383], ["O", 0.7694, 0.7672, 0.4867], ["O", 0.7966, 0.9237, 0.8561], ["O", 0.244, 0.4203, 0.9552], ["O", 0.2796, 0.7254, 0.7414], ["O", 0.8961, 0.7683, 0.7732], ["O", 0.0313, 0.5143, 0.4843], ["O", 0.8788, 0.381, 0.9868], ["Mg", 0.906, 0.8812, 0.9092], ["Hf", 0.6506, 0.1051, 0.5213], ["Mg", 0.0297, 0.479, 0.8352], ["O", 0.6212, 0.4197, 0.8821], ["O", 0.3127, 0.2432, 0.5514], ["O", 0.6141, 0.1018, 0.8647], ["O", 0.2549, 0.2257, 0.6352], ["O", 0.621, 0.62, 0.4523], ["O", 0.7114, 0.6642, 0.5767], ["O", 0.321, 0.7659, 0.837], ["O", 0.4537, 0.1873, 0.802], ["O", 0.972, 0.7651, 0.9505], ["Hf", 0.3907, 0.123, 0.7467], ["O", 0.5005, 0.8956, 0.8958], ["Hf", 0.9278, 0.2158, 0.5774], ["O", 0.5583, 0.2487, 0.5403], ["O", 0.1601, 0.5338, 0.8788], ["Hf", 0.4067, 0.6675, 0.6879], ["O", 0.363, 0.644, 0.6253], ["O", 0.2795, 0.0405, 0.8559], ["Mg", 0.4092, 0.895, 0.6191], ["O", 0.5302, 0.466, 0.5749], ["O", 0.6315, 0.3074, 0.6448], ["O", 0.5231, 0.0317, 0.4831], ["O", 0.3334, 0.5103, 0.7123], ["Hf", 0.2824, 0.2267, 0.836], ["O", 0.7768, 0.9652, 0.9461], ["O", 0.0645, 0.3178, 0.5497], ["O", 0.1171, 0.3282, 0.7007], ["O", 0.6185, 0.1344, 0.9801], ["O", 0.1754, 0.7633, 0.565], ["Hf", 0.4422, 0.7801, 0.7838], ["O", 0.5033, 0.0609, 0.6203]]}, "definitions": "The barrier for holes is the channel's valence edge less the insulator's, and that for electrons is the insulator's conduction edge less the channel's. By our own rule, the glass's valence edge passes over one filled level for every 20 anions, which in oxides usually puts it 0.2 to 0.7 eV under the highest, and with nitrogen can put it further. Its conduction edge passes over up to as many empty levels that are spread over fewer than ten atoms.", "run_times": ["r²SCAN and HSE06 on the channel's crystal in our DFT code (8 atoms): 120 s on 16 vCPUs (Intel Xeon).", "melt, quench and vibrations of the glass with PET-MAD, 6 runs (113 atoms): 3,678 to 3,972 s each on 4 vCPUs (AMD EPYC).", "r²SCAN relaxation of the glass in our DFT code, 6 runs (113 atoms): 161 to 482 s each on 16 vCPUs (AMD EPYC, Intel Xeon).", "levels of the glass in our DFT code, once with HSE06 and twice with dielectric-dependent PBE0, 6 runs (113 atoms): 420 to 601 s each on 16 vCPUs (AMD EPYC).", "melt and quench of the insulator on the channel with PET-MAD, 10 runs (236 atoms): 1,107 to 2,541 s each on 16 vCPUs (AMD EPYC).", "r²SCAN relaxation of the stack in our DFT code, 10 runs (236 atoms): 178 to 485 s each on 16 vCPUs (AMD EPYC, Intel Xeon)."]}